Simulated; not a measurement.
{"material": "amorphous La₂Si₂O₇ on 3C-SiC", "family": "amorphous insulators on silicon, germanium and other cubic channels", "design": {"channel": "3C-SiC", "host": "La", "guest": "Si", "share": 0.5, "nitrogen": 0}, "what": "band alignment of amorphous La₂Si₂O₇ and 3C-SiC(001), as the mean of 10 stacks", "method": "A stack is periodic, with two abrupt interfaces on 3C-SiC(001), and has no native oxide, interlayer, hydrogen or fixed charge. Both of the channel's faces end in Si. The insulator has just enough extra anions to take the electrons of the faces' cut bonds. The insulator was melted and quenched between the faces by the learned potential PET-MAD, with every mass set to 25 u, under restraints that keep the channel whole, its back bonds free of anions, the anions apart and the film unpolarised. Then r²SCAN relaxed it for up to about eight steps at one k-point, with the channel's inner planes held, and lined up the two sides by the potentials at their atoms. The insulator's edges are medians over 6 cells of the glass alone, which PET-MAD quenched and r²SCAN relaxed. They are from PBE0 with 1/ε∞ of exact exchange, in one snapshot of PET-MAD's zero-point and 300 K vibrations. The channel's edges are HSE06's at r²SCAN's lattice, with the valence edge raised as spin–orbit coupling raises r²SCAN's. The code is our DFT code, but for the channel's lattice and spin–orbit shift and the glass's ε∞, which are VASP's. The optical permittivity is from r²SCAN in VASP.", "check_against_measurements": {"summary": "This method failed its check, against internal photoemission from one group on 12 channels and photoemission from seven groups on silicon. Between channels, a change in the insulator's conduction edge over the channel's valence edge was 0.68 eV off (root mean square), where 0.5 was allowed and predicting no change gives 0.70. A change of insulator was 0.69 eV off for electrons, against 0.64, and 0.87 for holes, against 0.92. Without silica, both were about twice as far off as predicting no change. Against internal photoemission, the conduction edges of insulators other than silica lay 0.5 eV too low on silicon, on average, and 0.5 eV too high on germanium. Barriers for holes were 0.7 eV too high on average, and Al₂O₃'s and HfO₂'s on silicon 0.9 to 2.3 eV too high. Nine of the alloy channels weren't compared, SiGe among them. The channel's gap, which the barrier for electrons subtracts, is unchecked, as are the density, the permittivity and the bonds.", "properties": {}}, "caveats": ["The potential feels no long-range field, and it sets where the ions near the interface end up, and so the interface's dipole. Melting eight pairs again in r²SCAN moved their mean barriers by up to 0.7 eV, and the standard errors leave that out.", "A stack has a gap if r²SCAN gives it over 0.3 eV at its one k-point. The others are averaged in, and the mean is unsound if they are the majority.", "By our own rule, a cell is partly crystallised if its cations' strongest Bragg peak is over half a perfect crystal's. Glassy ones have 0.15 to 0.4 of it, and some lie between.", "The hybrid's gaps of these glasses can miss those of real films by about 2 eV either way. Silica's is 9.9 eV against a measured 8.9 (Afanas'ev and Stesmans, 2000)."], "against_photoemission": "This very pair wasn't compared. In the check's SiO₂ on 3C-SiC, the insulator's conduction edge over the channel's valence edge is within 0.1 eV of one group's measured value, and the barrier for holes is 1.09 eV above what follows from that group's gap of the insulator. This design may miss by another amount.", "percent_of_stacks_with_a_gap": 100.0, "channel_gap_ev": 2.221, "values": {"electron_barrier_ev": 3.373, "hole_barrier_ev": 1.16, "insulator_gap_ev": 6.755, "density_g_cm3": 4.48, "optical_permittivity": 3.163}, "standard_errors_of_sampling": {"electron_barrier_ev": 0.178, "hole_barrier_ev": 0.147, "insulator_gap_ev": 0.144, "density_g_cm3": 0.024, "optical_permittivity": 0.019}, "standard_deviation_between_stacks_ev": 0.421, "with_the_glass_edges_from": {"r2scan": {"electron_barrier_ev": 2.506, "hole_barrier_ev": -0.103}, "hse06": {"electron_barrier_ev": 2.843, "hole_barrier_ev": 0.612}, "dielectric_dependent_pbe0_at_rest": {"electron_barrier_ev": 3.403, "hole_barrier_ev": 1.392}}, "partly_crystallised_but_counted_with_the_rest": {"stacks": "0 of 10", "cells_of_the_glass": "0 of 6"}, "definitions": "The barrier for holes is the channel's valence edge less the insulator's, and that for electrons is the insulator's conduction edge less the channel's. By our own rule, the glass's valence edge passes over one filled level for every 20 anions, which in oxides usually puts it 0.2 to 0.7 eV under the highest, and with nitrogen can put it further. Its conduction edge passes over up to as many empty levels that are spread over fewer than ten atoms.", "run_times": ["r²SCAN and HSE06 on the channel's crystal in our DFT code (8 atoms): 9 s on 16 vCPUs (AMD EPYC).", "melt, quench and vibrations of the glass with PET-MAD, 6 runs (99 atoms): 2,179 to 2,580 s each on 4 vCPUs (AMD EPYC).", "r²SCAN relaxation of the glass in our DFT code, 6 runs (99 atoms): 121 to 336 s each on 16 vCPUs (AMD EPYC, Intel Xeon).", "levels of the glass in our DFT code, once with HSE06 and twice with dielectric-dependent PBE0, 6 runs (99 atoms): 197 to 767 s each on 16 vCPUs (AMD EPYC, Intel Xeon).", "melt and quench of the insulator on the channel with PET-MAD, 10 runs (227 atoms): 1,191 to 1,538 s each on 16 vCPUs (AMD EPYC, Intel Xeon).", "r²SCAN relaxation of the stack in our DFT code, 10 runs (227 atoms): 80 to 244 s each on 16 vCPUs (AMD EPYC, Intel Xeon)."]}